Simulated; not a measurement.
{"formula": "Sc2Mo", "space_group": "P4/nmm", "property": "optical response and colour of a metal", "method": {"name": "r²SCAN", "program": "dft", "known_error": "In our tests on 21 metals, its reflectance near 633 nm missed the measured one by 4 percentage points in the median, but by 19 to 28 in copper, TiN and AuAl₂, and in an earlier test by 38 in VN."}, "notes": ["The spectrum is that of independent particles, without local fields or spin–orbit coupling. The free electrons' damping isn't calculated, but taken as 0.1 eV. The transitions between bands are smeared by 0.1 eV, and their lifetimes, which would smooth peaks and dips, are left out.", "A reflectance is a flat surface's at normal incidence, and the colour is that of its mirror reflection in daylight. They and ε are means over polarisations. The film is free-standing and has that mean ε, and the sunlight is AM1.5G. The sphere is far smaller than the wavelength, and a value for a range is a mean over photon energy. The dip is the lowest clear local minimum from 390 to 750 nm, and its place is only rough.", "These are the figures of the magnetic order that is given, and can change much with that order. The plasma energy and colour can be far off if the moments are false.", "The lowest plasmon is taken as the first energy at which ε₁ rises through zero with an ε₂ under 2, or under 5 if that zero is sharp. The strongest peak of energy loss can lie far higher. Over 8 eV ε₁ often grazes zero, so the plasmon can be many eV wide, and another zero could have counted. Its energy hasn't been tested against measurement.", "The remaining notes are on the crystal's structure and ground state.", "r²SCAN can give a metal moments that are too large, or that the real one lacks, and can choose the wrong order."], "caution": "The crystal's structure or ground state is in some doubt; see the notes after the results.", "values": {"unscreened_plasma_energy_of_free_electrons_eV": 2.79, "least_unscreened_plasma_energy_over_polarisations_eV": 1.92, "polarisation_of_plasmon_and_onset": "across c", "lowest_plasmon_eV": 11.6, "interband_onset_eV": null, "reflectance_percent": {"450 nm": 48, "550 nm": 50, "633 nm": 51, "650 nm": 52}, "permittivity_at_633_nm": {"ε1": -0.01, "ε2": 18}, "dip_in_reflectance": {"wavelength_nm": 420, "reflectance_percent": 46}, "interband_ε2": {"0.5 eV": 85, "0.75 eV": 61, "1 eV": 43, "1.25 eV": 30, "1.5 eV": 23, "2 eV": 17, "3 eV": 14, "5 eV": 7.8}, "plasmonic_quality_−ε1/ε2_at_633_nm": 0.0, "colour_CIELAB": {"L*": 76, "a*": -1, "b*": 2, "C*": 2}, "sunlight_absorbed_by_an_opaque_piece_percent": 42, "daylight_through_a_10_nm_film_percent": 26, "width_of_hyperbolic_range_eV": 0.0, "absorption_of_a_small_sphere_in_water_um2_per_um3": {"400 to 700 nm": 15, "700 to 1350 nm": 5.4}, "mean_interband_ε2_from_800_to_2500_nm": 45}, "structure": {"origin_choice": 2, "cell": {"a": 3.224, "c": 12.328}, "sites": [["Sc", "2c", 0.25, 0.25, 0.0914], ["Sc", "2c", 0.25, 0.25, 0.7002], ["Mo", "2c", 0.25, 0.25, 0.444]], "relaxed_in": "r²SCAN", "starting_structure": "a calculated one from the Alexandria database"}, "ground_state": {"method": "r²SCAN", "program": "dft", "energy_above_hull_meV_per_atom": 45, "magnetic_order": "ferromagnetic", "kind_of_order_is_decided_in_this_method": false}, "notes_on_the_results": {"notes": ["The free electrons' plasma energy is 2.79 eV (3.1 across c and 1.9 along c). The plasmon is given for light polarised across c, where the crystal conducts best. That polarisation's ε₁ first rises through zero at 1.90 eV, but with an ε₂ of 20 that is too damped to count as a plasmon. The lowest zero that is sharp, or has little loss, is the plasmon at 11.60 eV.", "For light polarised across c, the ε₂ of the transitions between bands is already over 1 at 0.3 eV, the lowest energy that is looked at, so no onset is given. A clear window, in which it stays under 1 just above the plasmon, is looked for only where the plasmon lies under 5 eV.", "At 633 nm, by axis, ε is 0.33 + 20i across c and −0.68 + 13i along c. Depending on the polarisation, it reflects 53% across c and 47% along c, a contrast of 6 points.", "The absorption of a small sphere of it in water has no strong, clear peak between 0.5 and 5 eV, but rises to 65 μm² per μm³ by 5 eV. The sphere's plasmon needs ε₁ near −3.5 and a small ε₂.", "From 2.32 eV to 3.49 eV, ε₁ is negative for one polarisation and positive for another, and that is the widest of several such stretches. But to count as hyperbolic it has to be larger in size than ε₂ in both, and no such range is 0.05 eV wide. Within that stretch it comes nearest at 3.37 eV, where ε is −3.2 + 15i across c and 4.1 + 18i along c.", "The remaining notes are on the crystal's structure and ground state.", "The magnetic order is undecided, since the lowest states are too close to rank with confidence."]}, "run_times": {"this_property": ["r²SCAN single point with independent-particle optics (6 atoms, 800 k-points, 105 bands, k·p interpolation between the k-points, spin-polarised): 4.0 min on 4 vCPUs (Intel Xeon)."]}}